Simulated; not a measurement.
{"formula": "Ag4Au5", "space_group": "I4/mmm", "property": "Mössbauer parameters", "of": {"nucleus": "197Au"}, "method": {"name": "r²SCAN", "program": "dft", "known_error": "Those of linear gold(I) were 11 to 38% too small, and those of square-planar gold(III) up to 1.9 mm/s off, most of all where the measured one is near zero."}, "notes": ["Spin–orbit coupling is left out, which can move the gradients at and beside Au. In our tests it moved some heavy elements' by next to nothing, and Bi's in Bi₂Se₃ by over half."], "structure": {"cell": {"a": 8.682, "c": 4.154}, "sites": [["Ag", "8h", 0.3335, 0.3335, 0], ["Au", "2a", 0, 0, 0], ["Au", "8i", 0.3322, 0, 0]], "relaxed_in": "r²SCAN", "starting_structure": "a calculated one from the Alexandria database"}, "values": {"sites": {"Au1": {"isomer_shift_mm_per_s": null, "quadrupole_splitting_mm_per_s": 0.81, "Vzz_1e21_V_per_m2": 7.66, "asymmetry": 0, "Vzz_axis": "along c"}, "Au2": {"isomer_shift_mm_per_s": null, "quadrupole_splitting_mm_per_s": -0.5, "Vzz_1e21_V_per_m2": -4.36, "asymmetry": 0.72, "Vzz_axis": "at right angles to c (towards a neighbouring Au)"}}}, "ground_state": {"method": "r²SCAN", "program": "dft", "energy_above_hull_meV_per_atom": 2, "magnetic_order": "none"}, "notes_on_the_results": {"notes": ["The parameters are for atoms at rest. Velocities are for the γ ray of 77.3 keV. The splitting has the sign of eQVzz, for the ground level's tabulated quadrupole moment Q of +547 mb (Stone, IAEA, INDC(NDS)-0833, 2021). A site's number counts its element's sites in the structure's order.", "At Au1 the isomer shift comes out as +0.43 mm/s.", "At Au2 the isomer shift comes out as +0.35 mm/s.", "By Löwdin's projections in the DFT code, Au1's d orbitals hold 9.79 electrons, and dxy + dx²−y² − (dxz + dyz)/2 − dz² is −0.02, with z along the axis of Vzz; Au2's d orbitals hold 9.79 electrons, and dxy + dx²−y² − (dxz + dyz)/2 − dz² is +0.01, with z along the axis of Vzz. These counts move charge from anions to cations, so they compare only between sites with like neighbours, and to about 0.03 electron. A positive imbalance makes Vzz more positive, but uneven p orbitals, which aren't counted, often outweigh it.", "The isomer shift is against a source in Pt, from the density at the nucleus by a straight line that is fitted to the measured shifts of 12 sites. It misses those by nearly a fifth of their range, so the shift isn't given as a value."]}, "run_times": {"this_property": ["r²SCAN single point with electric field gradients (9 atoms, 2,560 k-points): 46 s on 4 vCPUs (Intel Xeon).", "r²SCAN single point with electric field gradients on a coarser k-mesh as a check (9 atoms, 1,215 k-points): 54 s on 4 vCPUs (Intel Xeon).", "r²SCAN single point (9 atoms, 648 k-points): 40 s on 4 vCPUs (Intel Xeon).", "Together these used 9.3 vCPU-minutes."]}}